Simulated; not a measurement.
{"series": "H that leaves one passivated site, to end in a nearby bond (at H102, a dangling bond on Si, backed by one Ge, one O and one Si) in a stack of HfO₂/SiO₂ on Si₀.₇₅Ge₀.₂₅(001), by the charge", "what_changes": "the charge", "about": "These values are gathered from the members' own records, and the series may have further members that aren't given here. A pair of members is compared in the methods that have both. The methods disagree on it if two put it in opposite orders, each by more than any stated margin, and it's otherwise too close to tell if one is within that margin. Signs are counted likewise. A percentage is null where the mean size is within the margin. Agreement between methods doesn't show that they're right.", "quantities": [{"quantity": "the reverse barrier, in eV", "methods_and_checks": [{"for": ["−1", "+1"], "about": "Plane-wave PAW DFT, with waves that fade out about a cutoff of 510 eV and end at 561, the one k-point (¼, ¼, ¼) and 0.01 eV of Gaussian smearing. A learned potential proposed each route, and r²SCAN and HSE06 each relaxed its ends and its elastic band, unless a member's note says otherwise. The other hybrids are single points on HSE06's path, and the other functionals on r²SCAN's. Each member has its own lowest route, so the partner atoms can differ, as well as what the series changes. A route has a start and an end. Each is this route's own local minimum, with the reactants or the products side by side, and their lowest form can lie well under it. Against 10 measured activation energies of H₂'s reaction with dangling bonds and of the H's loss, with zero-point terms, HSE06 was 0.35 eV off on average (16% of their size). That missed our marks, but beat predicting no change between like cases. The others' mean misses were: HISS 0.36 eV (17%), r²SCAN 0.39 eV (18%). At the Si and Ge of a channel, its barriers counted from H₂ in the gas were on average 0.33 eV too low (21%), and its energies to free an H atom 0.48 eV too high (18%). Some of the measured barriers count from H₂ dissolved in the oxide, which could move that first error by 0.1 eV (6%) either way. Those are all in Si, SiGe, SiC or SiO₂, and no other material's, passivant's or step's energy was checked. For HfO₂/SiO₂ on Si₀.₇₅Ge₀.₂₅(001), the HSE06 barrier for holes from amorphous HfO₂ into amorphous SiO₂, as a mean over its interfaces, is 0.54 eV (53%) under the median of 2 laboratories' measurements. "}, {"for": ["no added charge"], "about": "Plane-wave PAW DFT, with waves that fade out about a cutoff of 510 eV and end at 561, the one k-point (¼, ¼, ¼) and 0.01 eV of Gaussian smearing. A learned potential proposed each route, and r²SCAN and HSE06 each relaxed its ends and its elastic band, unless a member's note says otherwise. The other hybrids are single points on HSE06's path, and the other functionals on r²SCAN's. Each member has its own lowest route, so the partner atoms can differ, as well as what the series changes. A route has a start and an end. Each is this route's own local minimum, with the reactants or the products side by side, and their lowest form can lie well under it. Against 10 measured activation energies of H₂'s reaction with dangling bonds and of the H's loss, with zero-point terms, HSE06 was 0.35 eV off on average (16% of their size). That missed our marks, but beat predicting no change between like cases. The others' mean misses were: HISS 0.36 eV (17%), r²SCAN 0.39 eV (18%). At the Si and Ge of a channel, its barriers counted from H₂ in the gas were on average 0.33 eV too low (21%), and its energies to free an H atom 0.48 eV too high (18%). Some of the measured barriers count from H₂ dissolved in the oxide, which could move that first error by 0.1 eV (6%) either way. Those are all in Si, SiGe, SiC or SiO₂, and no other material's, passivant's or step's energy was checked."}], "members": [{"member": "−1", "note": "It breaks Ge80–Si88 and Si91–H290. It forms Si88–H290. In HSE06 and r²SCAN H290 ends on Si88 alone, and not midway in a bond.", "HSE06": 0.55, "HISS": 0.61, "r²SCAN": 0.5}, {"member": "no added charge", "note": "It breaks Si88–Si96 and Si91–H290. It forms Si88–H290 and Si96–H290.", "HSE06": 0.85, "HISS": 0.95, "r²SCAN": 0.83, "RPBE": 0.77}, {"member": "+1", "note": "It breaks Si88–Si96 and Si91–H290. It forms Si88–H290 and Si96–H290.", "HSE06": 0.79, "HISS": 0.91, "r²SCAN": 0.76}], "agreement": {"margin": 0.05, "all methods": {"on_each_member's_sign": {"agree": 3, "disagree": 0}, "on_each_pair's_order": {"agree": 2, "disagree": 0, "too_close_to_tell": 1}}, "HISS against HSE06": {"on_each_member's_sign": {"agree": 3, "disagree": 0}, "on_each_pair's_order": {"agree": 2, "disagree": 0, "too_close_to_tell": 1}, "mean_difference": 0.0933, "mean_absolute_difference_as_percent_of_the_mean_size": 12.8, "mean_absolute_difference_in_changes_between_members_as_percent_of_their_mean_size": 20.0}, "r²SCAN against HSE06": {"on_each_member's_sign": {"agree": 3, "disagree": 0}, "on_each_pair's_order": {"agree": 3, "disagree": 0}, "mean_difference": -0.0333, "mean_absolute_difference_as_percent_of_the_mean_size": 4.6, "mean_absolute_difference_in_changes_between_members_as_percent_of_their_mean_size": 10.0}}}, {"quantity": "the top's height over the separated reactants, with the site neutral, any molecule in the gas and any carrier at the band edge of Si₀.₇₅Ge₀.₂₅, in eV", "methods_and_checks": [{"for": ["−1", "+1"], "about": "Plane-wave PAW DFT, with waves that fade out about a cutoff of 510 eV and end at 561, the one k-point (¼, ¼, ¼) and 0.01 eV of Gaussian smearing. A learned potential proposed each route, and r²SCAN and HSE06 each relaxed its ends and its elastic band, unless a member's note says otherwise. The other hybrids are single points on HSE06's path, and the other functionals on r²SCAN's. Each member has its own lowest route, so the partner atoms can differ, as well as what the series changes. A route has a start and an end. Each is this route's own local minimum, with the reactants or the products side by side, and their lowest form can lie well under it. Against 10 measured activation energies of H₂'s reaction with dangling bonds and of the H's loss, with zero-point terms, HSE06 was 0.35 eV off on average (16% of their size). That missed our marks, but beat predicting no change between like cases. The others' mean misses were: HISS 0.36 eV (17%), r²SCAN 0.39 eV (18%). At the Si and Ge of a channel, its barriers counted from H₂ in the gas were on average 0.33 eV too low (21%), and its energies to free an H atom 0.48 eV too high (18%). Some of the measured barriers count from H₂ dissolved in the oxide, which could move that first error by 0.1 eV (6%) either way. Those are all in Si, SiGe, SiC or SiO₂, and no other material's, passivant's or step's energy was checked. For HfO₂/SiO₂ on Si₀.₇₅Ge₀.₂₅(001), the HSE06 barrier for holes from amorphous HfO₂ into amorphous SiO₂, as a mean over its interfaces, is 0.54 eV (53%) under the median of 2 laboratories' measurements. "}, {"for": ["no added charge"], "about": "Plane-wave PAW DFT, with waves that fade out about a cutoff of 510 eV and end at 561, the one k-point (¼, ¼, ¼) and 0.01 eV of Gaussian smearing. A learned potential proposed each route, and r²SCAN and HSE06 each relaxed its ends and its elastic band, unless a member's note says otherwise. The other hybrids are single points on HSE06's path, and the other functionals on r²SCAN's. Each member has its own lowest route, so the partner atoms can differ, as well as what the series changes. A route has a start and an end. Each is this route's own local minimum, with the reactants or the products side by side, and their lowest form can lie well under it. Against 10 measured activation energies of H₂'s reaction with dangling bonds and of the H's loss, with zero-point terms, HSE06 was 0.35 eV off on average (16% of their size). That missed our marks, but beat predicting no change between like cases. The others' mean misses were: HISS 0.36 eV (17%), r²SCAN 0.39 eV (18%). At the Si and Ge of a channel, its barriers counted from H₂ in the gas were on average 0.33 eV too low (21%), and its energies to free an H atom 0.48 eV too high (18%). Some of the measured barriers count from H₂ dissolved in the oxide, which could move that first error by 0.1 eV (6%) either way. Those are all in Si, SiGe, SiC or SiO₂, and no other material's, passivant's or step's energy was checked."}], "members": [{"member": "−1", "note": "It breaks Ge80–Si88 and Si91–H290. It forms Si88–H290. In HSE06 and r²SCAN H290 ends on Si88 alone, and not midway in a bond.", "HSE06": 2.63, "HISS": 2.8, "r²SCAN": 2.59}, {"member": "no added charge", "note": "It breaks Si88–Si96 and Si91–H290. It forms Si88–H290 and Si96–H290.", "HSE06": 3.2, "HISS": 3.48, "r²SCAN": 3.12, "RPBE": 2.94}, {"member": "+1", "note": "It breaks Si88–Si96 and Si91–H290. It forms Si88–H290 and Si96–H290.", "HSE06": 2.73, "HISS": 2.79, "r²SCAN": 2.85}], "agreement": {"margin": 0.05, "all methods": {"on_each_member's_sign": {"agree": 3, "disagree": 0}, "on_each_pair's_order": {"agree": 2, "disagree": 0, "too_close_to_tell": 1}}, "HISS against HSE06": {"on_each_member's_sign": {"agree": 3, "disagree": 0}, "on_each_pair's_order": {"agree": 2, "disagree": 0, "too_close_to_tell": 1}, "mean_difference": 0.17, "mean_absolute_difference_as_percent_of_the_mean_size": 6.0, "mean_absolute_difference_in_changes_between_members_as_percent_of_their_mean_size": 38.6}, "r²SCAN against HSE06": {"on_each_member's_sign": {"agree": 3, "disagree": 0}, "on_each_pair's_order": {"agree": 3, "disagree": 0}, "mean_difference": 0.0, "mean_absolute_difference_as_percent_of_the_mean_size": 2.8, "mean_absolute_difference_in_changes_between_members_as_percent_of_their_mean_size": 35.1}}}]}